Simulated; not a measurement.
{"formula": "Cu3Al", "space_group": "Pm-3n", "property": "optical response and colour of a metal", "method": {"name": "r²SCAN", "program": "dft", "known_error": "In our tests on 21 metals, its reflectance near 633 nm missed the measured one by 4 percentage points in the median, but by 19 to 28 in copper, TiN and AuAl₂, and in an earlier test by 38 in VN."}, "notes": ["The spectrum is that of independent particles, without local fields or spin–orbit coupling. The free electrons' damping isn't calculated, but taken as 0.1 eV. The transitions between bands are smeared by 0.1 eV, and their lifetimes, which would smooth peaks and dips, are left out.", "A reflectance is a flat surface's at normal incidence, and the colour is that of its mirror reflection in daylight. They and ε are means over polarisations. The film is free-standing and has that mean ε, and the sunlight is AM1.5G. The sphere is far smaller than the wavelength, and a value for a range is a mean over photon energy.", "r²SCAN puts the filled d bands of Cu too high, so any transitions from them begin too low, in a true metal by some tenths of an eV.", "The lowest plasmon is taken as the first energy at which ε₁ rises through zero with an ε₂ under 2, or under 5 if that zero is sharp. The strongest peak of energy loss can lie far higher. Over 8 eV ε₁ often grazes zero, so the plasmon can be many eV wide, and another zero could have counted. Its energy hasn't been tested against measurement."], "structure": {"cell": {"a": 4.608}, "sites": [["Cu", "6c", 0.25, 0, 0.5], ["Al", "2a", 0, 0, 0]], "relaxed_in": "r²SCAN", "starting_structure": "a calculated one from the Alexandria database"}, "values": {"unscreened_plasma_energy_of_free_electrons_eV": 5.83, "lowest_plasmon_eV": 17.89, "interband_onset_eV": null, "reflectance_percent": {"450 nm": 65, "550 nm": 69, "633 nm": 58, "650 nm": 57}, "permittivity_at_633_nm": {"ε1": 11, "ε2": 34}, "interband_ε2": {"0.5 eV": 39, "0.75 eV": 48, "1 eV": 18, "1.25 eV": 12, "1.5 eV": 17, "2 eV": 36, "3 eV": 14, "5 eV": 6.9}, "colour_CIELAB": {"L*": 85, "a*": -7, "b*": 0, "C*": 7}, "sunlight_absorbed_by_an_opaque_piece_percent": 36, "daylight_through_a_10_nm_film_percent": 11, "absorption_of_a_small_sphere_in_water_um2_per_um3": {"400 to 700 nm": 11, "700 to 1350 nm": 6.0}, "mean_interband_ε2_from_800_to_2500_nm": 26}, "ground_state": {"method": "r²SCAN", "program": "dft", "energy_above_hull_meV_per_atom": 51, "magnetic_order": "none"}, "notes_on_the_results": {"notes": ["The mean ε₁ first rises through zero at 1.34 eV, but with an ε₂ of 15 that is too damped to count as a plasmon. The lowest zero that is sharp, or has little loss, is the plasmon at 17.89 eV.", "Up to 8 eV, the mean ε₂ of the transitions between bands has local peaks of 51 at 0.6 eV and 43 at 2.1 eV. It is already over 1 at 0.3 eV, the lowest energy that is looked at, so no onset is given. A clear window, in which it stays under 1 just above the plasmon, is looked for only where the plasmon lies under 5 eV.", "Between 0.5 and 5 eV, a small sphere of it in water absorbs with its most prominent peak at 1.29 eV, where its cross-section for each volume is 9.7 μm² per μm³ and ε is −3.2 + 14i. By 5 eV that cross-section has risen further, to 75. The sphere's plasmon needs ε₁ near −3.5 and a small ε₂.", "The remaining notes are on the crystal's structure and ground state.", "The crystal lies 51 meV per atom above another structure of this formula, one from the Materials Project in space group Pmmn."]}, "run_times": {"this_property": ["r²SCAN single point with independent-particle optics (8 atoms, 686 k-points, 32 empty bands): 3.1 min on 4 vCPUs (AMD EPYC)."]}}